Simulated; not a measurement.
{"formula": "CsMnF4", "space_group": "P4/n", "property": "Bader charges", "method": {"name": "r²SCAN+U (U = 1.7 eV on Mn), with Bader's analysis of the density", "program": "our DFT code", "known_error": "In our tests on over 100 crystals, our DFT code's and VASP's mean charges of an element differed by 0.01 e in the median, and by about 0.3 e at most, in perchlorates, where our DFT code's match a calculation with all the electrons."}, "notes": ["A Bader charge is not an oxidation state: in a salt it's usually smaller, and in an alloy it also counts how the atoms share the space.", "Our own script averages the atoms' charges, and gives any maximum of the density on a bond between two like atoms of a non-metal or metalloid to those atoms.", "The remaining notes are on the crystal's structure and ground state.", "In our tests on five chlorides and bromides, the gap in r²SCAN with a U was up to 1.5 eV too narrow. We have tested no fluoride, whose gap may be several eV too narrow.", "r²SCAN+U can choose the wrong magnetic order, or give one to a crystal that really has none."], "caution": "The crystal's structure or ground state is in some doubt; see the notes after the results.", "values": {"mean_charges_e": {"Cs": 0.94, "Mn": 2.04, "F": -0.75}, "mean_basin_volumes_Å3": {"Cs": 33.1, "Mn": 7.7, "F": 14.9}}, "structure": {"origin_choice": 2, "cell": {"a": 7.973, "c": 6.333}, "sites": [["Cs", "2a", 0.25, 0.75, 0], ["Cs", "2c", 0.25, 0.25, 0.0574], ["Mn", "4e", 0, 0, 0.5], ["F", "8g", 0.0033, 0.7324, 0.5517], ["F", "8g", 0.0253, 0.4653, 0.784]], "relaxed_in": "r²SCAN+U (U = 1.7 eV on Mn)", "starting_structure": "a calculated one from the Materials Project"}, "ground_state": {"method": "r²SCAN+U", "program": "our DFT code", "energy_above_hull_meV_per_atom": 0, "magnetic_order": "ferromagnetic", "kind_of_order_is_decided_in_this_method": false}, "notes_on_the_results": {"notes": ["The remaining notes are on the crystal's structure and ground state.", "The magnetic order is undecided, since the lowest states are too close to rank with confidence.", "The gap depends on the order: in r²SCAN+U and on the same k-points, another state, with opposed spins and no net moment, has a gap that is 0.09 eV wider."]}, "run_times": {"this_property": ["Our DFT code, r²SCAN+U single point with Bader charges (24 atoms, 128 k-points, spin-polarised): 38 s on 16 vCPUs (AMD EPYC)."]}}